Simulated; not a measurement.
{"material": "amorphous SiO₂/largely crystalline HfO₂ with an oxide layer of 75% Ga and 25% Ge", "family": "dipole layers between amorphous silica and largely crystalline hafnia", "design": {"dopant": "Ge", "codopant": "Ga", "share": 75}, "added_cations_1e14_per_cm2": {"Ga": 5.44, "Ge": 1.81}, "method": "Learned potentials made this structure. NEP89 quenched the two films, and PET-MAD relaxed them, and then, with every mass set to 25 u, melted the middle of the stack at 5000 K, held it at 3200 K for 4.5 ps, cooled it to 1400 K in 9 ps and then to 100 K, and relaxed it. r²SCAN at 500 eV (PAW, Γ point, dipole correction) then relaxed it for up to 12 steps, towards 0.12 eV/Å. Atoms tagged 0 stayed where the potentials put them, and those tagged 2 moved as one body. The undoped stacks' and crystalline oxides' values were calculated beforehand in the DFT code, with the same PAW files. A threshold shift is the vacuum step of a blank, which is the same stack with a layer of HfO₂, less this stack's.", "check_against_measurements": "This method missed its check: for six elements, differences between mean shifts were 0.32 V off, where 0.25 was allowed and predicting no change gives 0.44. That supports a large change's direction, and not its size. The other quantities are unchecked. No measured shift was compared for Ga. No measured shift was compared for Ge.", "limits": "There is no silicon channel, gate metal or fixed charge, and the layer was put at the interface by hand. The potentials have no explicit long-range electrostatics. PET-MAD's energies favour large dipoles more than r²SCAN's do, so it probably exaggerates differences between layers. The slab's free faces can set its gap. The melt's height is fixed by an assumed volume for each oxide, which the added thickness mostly repeats.", "note": "This is one small glass. Its step scatters from glass to glass by 0.6 to 1.2 V, depending on the layer, so only the mean of many is a prediction. A state's shares are as the DFT code divides it among the atoms, and another division would give other shares.", "zero_of_the_shifts": "The blank only adds HfO₂ to HfO₂, which should shift nothing, yet its vacuum step lies 0.26 ± 0.05 V from that of the stack with no layer, for an unknown cause. So the zero of these shifts is unsure by about that much, and those from the blank were mostly more negative than the measured ones.", "threshold_shift_of_all_cells_V": {"mean": 0.175, "standard_error": 0.072, "cells": 128, "mean_from_the_stack_with_no_layer": 0.44}, "r2SCAN": {"vacuum_step_hafnia_less_silica_eV": -1.043, "slab_gap_eV": 3.519, "highest_filled_state_shares": {"Si": 0.0, "O": 0.94, "Hf": 0.06, "Ge": 0.0, "Ga": 0.0}, "lowest_empty_state_shares": {"Si": 0.05, "O": 0.58, "Hf": 0.05, "Ge": 0.06, "Ga": 0.27}, "threshold_shift_V": -0.35, "largest_force_left_eV_per_angstrom": 0.056, "dopants": {"Ga": {"effective_coordination_number": 4.12, "oxygen_bond_angstrom": 1.873, "share_of_its_oxygens_on_Si": 0.58, "share_of_its_oxygens_on_Hf": 0.37}, "Ge": {"effective_coordination_number": 3.99, "oxygen_bond_angstrom": 1.75, "share_of_its_oxygens_on_Si": 0.43, "share_of_its_oxygens_on_Hf": 0.29}}, "Si_O_Si_bridges": 40, "oxygens_on_one_Si": 16, "O_O_bonds": 0}, "structure_from_the_learned_potentials": {"cell_angstrom": [10.5, 10.5, 28.0], "elements": "Si O O O O O O O O O Si Si O Si O O O O O Si O O Si Si Si O O Si O O O O O Si Si Si Si O O O Si O Si O O Si O Si O O O O O O O Si Si O O Si O Si Si O O Si O O O O O Si Hf Hf O Hf Hf O O O Hf O Hf O O O O O O O O O O O Hf Hf O O O O O O O O O O O Hf O O O Hf O Hf Hf O Hf O O Hf O Hf Hf O O Hf O O Hf O O Hf Hf O Hf O O O Hf O Hf O O Hf O Ge O O O O Ga Ga O Ga Ge O O Ga Ga O Ga O O O O", "tags": "010010000000111110100001100110100011110101010110101010110010011000011110111212122212222222211122112221121221121212111212122211122111212111121221111111111111111111111", "positions_angstrom": [[1.001, 0.464, 6.01], [0.85, 9.446, 9.94], [0.733, 9.462, 5.383], [10.414, 1.648, 5.668], [5.475, 3.93, 11.518], [9.079, 9.995, 8.347], [3.467, 5.588, 7.222], [7.79, 6.24, 5.022], [2.524, 7.428, 5.397], [0.857, 7.606, 7.335], [3.625, 1.691, 6.473], [9.263, 5.832, 5.604], [9.198, 5.93, 11.776], [5.946, 2.528, 10.87], [2.119, 7.96, 14.589], [6.711, 7.66, 14.666], [5.81, 8.296, 12.098], [1.061, 4.887, 7.571], [1.185, 6.426, 16.677], [0.24, 6.236, 7.964], [2.949, 3.075, 6.96], [9.174, 3.035, 7.701], [0.988, 7.881, 5.732], [6.052, 8.787, 13.652], [2.343, 4.896, 10.745], [4.939, 6.402, 5.073], [7.831, 2.153, 5.644], [10.045, 6.841, 12.84], [2.466, 8.896, 12.279], [4.55, 7.909, 7.154], [7.348, 2.609, 10.021], [6.599, 3.22, 7.701], [0.977, 0.293, 7.616], [2.572, 4.368, 7.834], [9.76, 5.357, 10.376], [0.04, 10.497, 8.947], [1.016, 9.328, 11.563], [7.348, 9.114, 10.212], [10.41, 6.859, 5.012], [4.744, 9.708, 9.965], [3.802, 6.824, 6.189], [10.261, 2.837, 12.232], [9.294, 2.764, 6.078], [8.609, 4.642, 9.515], [5.089, 1.95, 5.806], [5.824, 8.578, 10.506], [2.929, 4.26, 9.393], [7.906, 3.385, 8.678], [0.71, 4.605, 10.696], [3.947, 0.714, 7.707], [6.062, 1.453, 12.101], [9.305, 6.053, 7.229], [10.211, 1.245, 9.984], [6.349, 5.993, 7.184], [2.83, 6.363, 11.16], [10.109, 1.378, 11.637], [7.565, 9.588, 8.677], [6.233, 4.165, 5.247], [10.47, 8.228, 12.119], [6.339, 5.727, 5.577], [6.504, 0.295, 8.452], [4.967, 0.51, 8.972], [1.317, 7.886, 16.008], [2.498, 0.951, 5.562], [7.126, 8.416, 7.658], [6.422, 2.822, 6.114], [9.533, 4.225, 5.352], [10.4, 6.563, 9.491], [5.639, 7.285, 9.511], [2.702, 3.945, 12.056], [4.847, 1.863, 9.861], [5.906, 7.376, 7.889], [1.675, 2.484, 18.933], [8.556, 2.528, 18.88], [7.036, 9.23, 19.367], [8.674, 6.848, 22.559], [5.093, 7.606, 18.806], [1.67, 8.102, 20.975], [2.759, 0.514, 15.09], [1.673, 0.127, 21.17], [3.423, 9.514, 21.459], [5.172, 8.102, 20.977], [7.025, 5.191, 17.551], [10.426, 5.698, 22.983], [3.422, 2.891, 22.93], [8.673, 5.375, 21.173], [10.423, 8.138, 22.932], [5.171, 2.852, 20.974], [6.919, 2.89, 22.929], [6.922, 8.14, 22.935], [3.424, 0.451, 22.983], [3.339, 9.186, 19.346], [3.414, 3.81, 19.296], [5.399, 6.392, 16.985], [3.423, 4.263, 21.459], [10.423, 9.513, 21.461], [0.938, 5.957, 13.096], [4.184, 5.998, 13.736], [10.423, 2.89, 22.928], [6.922, 0.451, 22.988], [1.673, 2.853, 20.974], [10.333, 1.042, 15.598], [6.776, 1.455, 19.229], [3.424, 5.7, 22.986], [3.373, 6.626, 18.964], [8.672, 8.102, 20.977], [5.175, 0.127, 21.169], [10.098, 0.061, 17.337], [8.703, 6.48, 17.056], [5.172, 5.377, 21.17], [10.286, 1.465, 18.951], [6.922, 9.513, 21.463], [10.5, 3.99, 19.36], [1.674, 6.847, 22.557], [5.05, 2.628, 18.841], [6.739, 4.946, 15.216], [6.726, 10.472, 17.811], [8.672, 0.126, 21.174], [7.296, 2.161, 14.64], [5.173, 1.598, 22.557], [5.851, 3.465, 17.04], [8.673, 1.598, 22.559], [5.172, 6.848, 22.559], [6.921, 5.701, 22.983], [3.436, 1.327, 19.128], [3.477, 10.381, 17.678], [10.34, 9.199, 19.069], [10.423, 0.45, 22.984], [1.674, 1.6, 22.557], [8.739, 3.951, 17.398], [10.447, 6.616, 19.003], [1.762, 7.678, 18.937], [6.921, 4.264, 21.459], [8.366, 1.093, 17.365], [10.424, 4.264, 21.458], [5.146, 9.087, 17.466], [6.859, 4.032, 19.284], [6.952, 6.675, 19.002], [8.695, 7.846, 18.838], [1.676, 5.378, 21.167], [10.454, 5.05, 17.627], [3.419, 8.141, 22.929], [8.672, 2.852, 20.975], [1.479, 1.988, 15.641], [4.605, 9.044, 14.255], [6.093, 3.289, 15.276], [1.409, 3.534, 14.517], [7.09, 10.003, 13.873], [1.648, 0.852, 17.481], [1.292, 3.473, 17.195], [5.464, 6.339, 15.132], [2.645, 6.923, 12.948], [4.6, 3.201, 14.405], [2.933, 9.627, 13.995], [7.335, 1.102, 13.229], [8.703, 0.829, 12.21], [10.416, 8.713, 16.026], [8.641, 7.823, 15.675], [0.955, 4.0, 12.898], [8.224, 9.055, 17.096], [4.362, 4.234, 12.929], [9.282, 7.029, 14.197], [0.758, 0.316, 12.179], [2.2, 8.696, 17.138], [5.077, 1.088, 17.275]]}, "structure_after_r2SCAN": {"cell_angstrom": [10.5, 10.5, 28.0], "elements": "Si O O O O O O O O O Si Si O Si O O O O O Si O O Si Si Si O O Si O O O O O Si Si Si Si O O O Si O Si O O Si O Si O O O O O O O Si Si O O Si O Si Si O O Si O O O O O Si Hf Hf O Hf Hf O O O Hf O Hf O O O O O O O O O O O Hf Hf O O O O O O O O O O O Hf O O O Hf O Hf Hf O Hf O O Hf O Hf Hf O O Hf O O Hf O O Hf Hf O Hf O O O Hf O Hf O O Hf O Ge O O O O Ga Ga O Ga Ge O O Ga Ga O Ga O O O O", "tags": "010010000000111110100001100110100011110101010110101010110010011000011110111212122212222222211122112221121221121212111212122211122111212111121221111111111111111111111", "positions_angstrom": [[1.001, 0.464, 6.01], [0.78, 9.311, 9.919], [0.733, 9.462, 5.383], [10.414, 1.648, 5.668], [5.462, 3.822, 11.5], [9.079, 9.995, 8.347], [3.467, 5.588, 7.222], [7.79, 6.24, 5.022], [2.524, 7.428, 5.397], [0.857, 7.606, 7.335], [3.625, 1.691, 6.473], [9.263, 5.832, 5.604], [9.053, 5.776, 11.666], [5.973, 2.45, 10.83], [1.814, 7.604, 14.459], [6.513, 7.35, 14.545], [5.689, 8.177, 12.028], [1.061, 4.887, 7.571], [0.721, 5.952, 16.408], [0.24, 6.236, 7.964], [2.949, 3.075, 6.96], [9.174, 3.035, 7.701], [0.988, 7.881, 5.732], [5.853, 8.54, 13.606], [2.142, 4.694, 10.677], [4.939, 6.402, 5.073], [7.831, 2.153, 5.644], [9.902, 6.588, 12.777], [2.364, 8.667, 12.223], [4.55, 7.909, 7.154], [7.397, 2.573, 10.018], [6.599, 3.22, 7.701], [0.977, 0.293, 7.616], [2.572, 4.368, 7.834], [9.678, 5.282, 10.281], [0.047, 10.433, 8.942], [0.917, 9.12, 11.541], [7.31, 9.088, 10.203], [10.41, 6.859, 5.012], [4.718, 9.678, 9.921], [3.802, 6.824, 6.189], [10.079, 2.628, 12.25], [9.294, 2.764, 6.078], [8.468, 4.72, 9.405], [5.089, 1.95, 5.806], [5.783, 8.542, 10.465], [2.888, 4.144, 9.375], [7.906, 3.385, 8.678], [0.529, 4.37, 10.536], [3.947, 0.714, 7.707], [6.072, 1.285, 11.971], [9.305, 6.053, 7.229], [10.203, 1.132, 10.016], [6.349, 5.993, 7.184], [2.57, 6.178, 11.086], [10.011, 1.159, 11.659], [7.565, 9.588, 8.677], [6.233, 4.165, 5.247], [10.393, 7.993, 12.112], [6.339, 5.727, 5.577], [6.504, 0.295, 8.452], [4.964, 0.491, 8.954], [0.926, 7.44, 15.833], [2.498, 0.951, 5.562], [7.126, 8.416, 7.658], [6.422, 2.822, 6.114], [9.533, 4.225, 5.352], [10.401, 6.515, 9.499], [5.621, 7.243, 9.491], [2.526, 3.714, 11.944], [4.851, 1.85, 9.816], [5.906, 7.376, 7.889], [1.222, 1.996, 18.753], [8.093, 2.067, 18.68], [6.556, 8.734, 19.17], [8.2, 6.326, 22.364], [4.648, 7.166, 18.627], [1.196, 7.58, 20.78], [2.489, 0.018, 15.204], [1.199, -0.395, 20.975], [2.949, 8.992, 21.264], [4.698, 7.58, 20.782], [6.595, 4.763, 17.39], [9.952, 5.176, 22.788], [2.948, 2.369, 22.735], [8.199, 4.853, 20.978], [9.949, 7.616, 22.737], [4.697, 2.329, 20.779], [6.445, 2.368, 22.734], [6.448, 7.618, 22.74], [2.95, -0.071, 22.788], [2.895, 8.699, 19.152], [2.944, 3.314, 19.09], [4.989, 6.004, 16.809], [2.949, 3.741, 21.264], [9.949, 8.991, 21.266], [0.752, 5.63, 13.044], [3.953, 5.701, 13.6], [9.949, 2.368, 22.733], [6.448, -0.071, 22.793], [1.199, 2.331, 20.779], [9.931, 0.612, 15.396], [6.323, 0.974, 19.05], [2.95, 5.178, 22.791], [2.946, 6.139, 18.774], [8.198, 7.58, 20.782], [4.701, -0.396, 20.974], [9.639, -0.377, 17.158], [8.28, 6.048, 16.888], [4.698, 4.855, 20.975], [9.804, 0.988, 18.774], [6.448, 8.991, 21.268], [10.036, 3.506, 19.163], [1.2, 6.325, 22.362], [4.606, 2.159, 18.634], [6.402, 4.626, 15.084], [6.286, 10.017, 17.634], [8.198, -0.396, 20.979], [7.17, 1.961, 14.531], [4.699, 1.076, 22.362], [5.451, 3.038, 16.829], [8.199, 1.076, 22.364], [4.698, 6.326, 22.364], [6.447, 5.179, 22.788], [2.997, 0.85, 18.913], [3.045, 9.931, 17.451], [9.877, 8.729, 18.901], [9.949, -0.072, 22.789], [1.2, 1.078, 22.362], [8.292, 3.519, 17.215], [10.026, 6.14, 18.808], [1.346, 7.195, 18.763], [6.447, 3.742, 21.264], [7.905, 0.662, 17.154], [9.95, 3.741, 21.263], [4.707, 8.642, 17.274], [6.394, 3.548, 19.092], [6.514, 6.203, 18.842], [8.26, 7.379, 18.67], [1.202, 4.856, 20.972], [10.007, 4.593, 17.44], [2.945, 7.619, 22.734], [8.198, 2.33, 20.78], [1.093, 1.518, 15.517], [4.383, 8.609, 14.221], [5.819, 2.944, 15.092], [1.424, 3.031, 14.388], [6.794, 9.816, 13.883], [1.169, 0.371, 17.343], [0.808, 2.984, 17.003], [5.181, 6.065, 14.99], [2.446, 6.65, 12.866], [4.403, 2.772, 14.129], [2.728, 9.251, 13.989], [7.238, 0.854, 13.175], [8.642, 0.504, 12.227], [10.053, 8.316, 15.876], [8.298, 7.409, 15.539], [0.84, 3.717, 12.899], [7.834, 8.625, 16.949], [4.197, 3.967, 12.787], [9.078, 6.673, 14.097], [0.666, 0.097, 12.198], [1.813, 8.194, 16.978], [4.66, 0.648, 17.082]]}, "run_times": ["melt and quench of 2 cells with the learned potential PET-MAD, 64 runs (165 atoms): 2,608 to 5,691 s each on 4 vCPUs (AMD EPYC, Intel Xeon).", "r²SCAN relaxation, 128 runs (165 atoms): 103 to 816 s each on 16 vCPUs (AMD EPYC, Intel Xeon).", "HSE06 single point, 4 runs (165 atoms): 396 to 759 s each on 16 vCPUs (AMD EPYC)."]}